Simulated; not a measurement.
{"material": "amorphous Mg₀.₆Y₀.₄O₁.₀₃N₀.₁₁ on GaN", "family": "amorphous insulators on GaN and silicon carbide", "design": {"channel": "GaN", "host": "Mg", "guest": "Y", "share": 0.4, "nitrogen": 0.1}, "what": "one periodic stack of amorphous Mg₀.₆Y₀.₄O₁.₀₃N₀.₁₁ and GaN(0001), with two interfaces", "formula": "Ga120Mg34Y23H18N127O67", "method": "Quenched from the melt with the learned potential PET-MAD, and partly relaxed in r²SCAN with the channel's inner planes held. The barriers use this stack's line-up, HSE06 edges for the channel, and dielectric-dependent PBE0 edges for the vibrating glass. The channel is two mirrored halves, whose backs are capped with hydrogen and face each other across a gap.", "check_against_measurements": {"summary": "Barriers for holes were compared with 18 photoemission values from three groups, mostly of simple oxides on GaN. A change of insulator within one group's values was 0.63 eV off, against 1.03 eV for predicting no change, but among the metal oxides alone it was hardly better than predicting no change. Barriers for electrons failed the same check (1.6 eV off, no better than no change), and oxynitrides, the interface's own dipole and the other properties are unchecked.", "properties": {"barrier for holes": {"bar": "missed, with an error in a change of 0.63 eV, where 0.5 was allowed and predicting no change gives 1.03", "least_change_taken_as_resolved": "0.65 eV"}}, "failed": {"barrier for electrons": "an error in a change of 1.63 eV, against a bar of 0.50 and 1.60 for predicting no change"}}, "known_limit": "Against 12 measured cases on GaN and SiC, ten of this method's conduction edges were within about 0.8 eV, as often high as low. MgO's was about 3 eV too low, and that of an oxide of Al and Ti 1.5 eV too high. So a change in the barrier for electrons between insulators was no better than predicting none.", "caveats": ["By our own rule, a cell is partly crystallised if its cations' strongest Bragg peak is over half a perfect crystal's. Glassy ones have 0.15 to 0.4 of it, and some lie between.", "The hybrid's gaps of these glasses can miss those of real films by about 2 eV either way. Silica's is 9.9 eV against a measured 8.9 (Afanas'ev and Stesmans, 2000), and MgO's barriers on GaN are 2.3 eV for holes and 0.1 for electrons, against a measured 1.2 and 2.8 (Supardan and colleagues, 2019)."], "why_null": "On GaN, this method put the conduction edge about 3 eV too low for MgO, and 1.5 eV too high for an oxide of Al and Ti, so it gives no barrier for electrons for insulators like those.", "against_photoemission": "This very pair wasn't compared. In the check's MgO on GaN, the insulator's conduction edge over the channel's valence edge is 2.91 eV below one group's measured value, and the barrier for holes is 1.12 eV above one group's measured value. Nitrogen moves the valence edge, and this design may miss by another amount.", "quench_ps": 13.8, "partly_crystallised": false, "strongest_bragg_peak_of_the_cations": 0.299, "barriers_ev": {"electrons": null, "holes": 0.064}, "r2scan_gap_at_one_k_point_ev": 1.343, "largest_force_left_ev_angstrom": 0.095, "structure_from_learned_potential": {"lattice_angstrom": [[9.567, 5.524, 0.0], [-9.567, 5.524, 0.0], [0.0, 0.0, 47.315]], "sites_fractional": [["Ga", 0.0009, 0.4983, 0.5927], ["Ga", 0.1677, 0.8336, 0.5928], ["Ga", 0.9955, 0.9932, 0.5938], ["Ga", 0.1668, 0.3305, 0.5943], ["Ga", 0.3334, 0.6643, 0.5956], ["Ga", 0.335, 0.1606, 0.5932], ["Ga", 0.4991, 0.4967, 0.584], ["Ga", 0.6621, 0.8304, 0.5936], ["Ga", 0.494, 0.9903, 0.5938], ["Ga", 0.6682, 0.3292, 0.5935], ["Ga", 0.8368, 0.6619, 0.5923], ["Ga", 0.8275, 0.1602, 0.5938], ["N", 0.1686, 0.6646, 0.58], ["N", 0.3318, 0.9974, 0.5782], ["N", 0.1658, 0.163, 0.5809], ["N", 0.3311, 0.4967, 0.5797], ["N", 0.4963, 0.8236, 0.5789], ["N", 0.5009, 0.33, 0.5793], ["N", 0.6685, 0.6646, 0.5796], ["N", 0.8303, 0.9955, 0.5801], ["N", 0.6643, 0.1624, 0.5794], ["N", 0.833, 0.4948, 0.579], ["N", 0.9984, 0.8303, 0.579], ["N", 0.9989, 0.328, 0.5806], ["Ga", 0.1674, 0.6669, 0.5386], ["Ga", 0.3334, 0.9992, 0.5379], ["Ga", 0.1664, 0.166, 0.5389], ["Ga", 0.3304, 0.5003, 0.5374], ["Ga", 0.4992, 0.8321, 0.5383], ["Ga", 0.5002, 0.3302, 0.5371], ["Ga", 0.6694, 0.6693, 0.5372], ["Ga", 0.8332, 0.9999, 0.5385], ["Ga", 0.6663, 0.1655, 0.5385], ["Ga", 0.8333, 0.499, 0.538], ["Ga", 0.0008, 0.8337, 0.5381], ["Ga", 0.9993, 0.3322, 0.5387], ["N", 0.0, 0.5, 0.5246], ["N", 0.1667, 0.8333, 0.5246], ["N", 0.0, 0.0, 0.5246], ["N", 0.1667, 0.3333, 0.5246], ["N", 0.3333, 0.6667, 0.5246], ["N", 0.3333, 0.1667, 0.5246], ["N", 0.5, 0.5, 0.5246], ["N", 0.6667, 0.8333, 0.5246], ["N", 0.5, 0.0, 0.5246], ["N", 0.6667, 0.3333, 0.5246], ["N", 0.8333, 0.6667, 0.5246], ["N", 0.8333, 0.1667, 0.5246], ["Ga", 0.0, 0.5, 0.4832], ["Ga", 0.1667, 0.8333, 0.4832], ["Ga", 0.0, 0.0, 0.4832], ["Ga", 0.1667, 0.3333, 0.4832], ["Ga", 0.3333, 0.6667, 0.4832], ["Ga", 0.3333, 0.1667, 0.4832], ["Ga", 0.5, 0.5, 0.4832], ["Ga", 0.6667, 0.8333, 0.4832], ["Ga", 0.5, 0.0, 0.4832], ["Ga", 0.6667, 0.3333, 0.4832], ["Ga", 0.8333, 0.6667, 0.4832], ["Ga", 0.8333, 0.1667, 0.4832], ["N", 0.1667, 0.6667, 0.4697], ["N", 0.3333, 1.0, 0.4697], ["N", 0.1667, 0.1667, 0.4697], ["N", 0.3333, 0.5, 0.4697], ["N", 0.5, 0.8333, 0.4697], ["N", 0.5, 0.3333, 0.4697], ["N", 0.6667, 0.6667, 0.4697], ["N", 0.8333, 1.0, 0.4697], ["N", 0.6667, 0.1667, 0.4697], ["N", 0.8333, 0.5, 0.4697], ["N", 0.0, 0.8333, 0.4697], ["N", 1.0, 0.3333, 0.4697], ["Ga", 0.1667, 0.6667, 0.4283], ["Ga", 0.3333, 1.0, 0.4283], ["Ga", 0.1667, 0.1667, 0.4283], ["Ga", 0.3333, 0.5, 0.4283], ["Ga", 0.5, 0.8333, 0.4283], ["Ga", 0.5, 0.3333, 0.4283], ["Ga", 0.6667, 0.6667, 0.4283], ["Ga", 0.8333, 1.0, 0.4283], ["Ga", 0.6667, 0.1667, 0.4283], ["Ga", 0.8333, 0.5, 0.4283], ["Ga", 0.0, 0.8333, 0.4283], ["Ga", 1.0, 0.3333, 0.4283], ["N", 0.0, 0.5, 0.4148], ["N", 0.1667, 0.8333, 0.4148], ["N", 0.0, 0.0, 0.4148], ["N", 0.1667, 0.3333, 0.4148], ["N", 0.3333, 0.6667, 0.4148], ["N", 0.3333, 0.1667, 0.4148], ["N", 0.5, 0.5, 0.4148], ["N", 0.6667, 0.8333, 0.4148], ["N", 0.5, 0.0, 0.4148], ["N", 0.6667, 0.3333, 0.4148], ["N", 0.8333, 0.6667, 0.4148], ["N", 0.8333, 0.1667, 0.4148], ["Ga", 0.0, 0.5, 0.3734], ["Ga", 0.1667, 0.8333, 0.3734], ["Ga", 0.0, 0.0, 0.3734], ["Ga", 0.1667, 0.3333, 0.3734], ["Ga", 0.3333, 0.6667, 0.3734], ["Ga", 0.3333, 0.1667, 0.3734], ["Ga", 0.5, 0.5, 0.3734], ["Ga", 0.6667, 0.8333, 0.3734], ["Ga", 0.5, 0.0, 0.3734], ["Ga", 0.6667, 0.3333, 0.3734], ["Ga", 0.8333, 0.6667, 0.3734], ["Ga", 0.8333, 0.1667, 0.3734], ["N", 0.1667, 0.6667, 0.3599], ["N", 0.3333, 1.0, 0.3599], ["N", 0.1667, 0.1667, 0.3599], ["N", 0.3333, 0.5, 0.3599], ["N", 0.5, 0.8333, 0.3599], ["N", 0.5, 0.3333, 0.3599], ["N", 0.6667, 0.6667, 0.3599], ["N", 0.8333, 1.0, 0.3599], ["N", 0.6667, 0.1667, 0.3599], ["N", 0.8333, 0.5, 0.3599], ["N", 0.0, 0.8333, 0.3599], ["N", 1.0, 0.3333, 0.3599], ["H", 0.3333, 1.0, 0.3383], ["H", 0.1667, 0.1667, 0.3383], ["H", 0.3333, 0.5, 0.3383], ["H", 0.5, 0.8333, 0.3383], ["H", 0.6667, 0.6667, 0.3383], ["H", 0.6667, 0.1667, 0.3383], ["H", 0.8333, 0.5, 0.3383], ["H", 0.0, 0.8333, 0.3383], ["H", 1.0, 0.3333, 0.3383], ["Ga", 0.9919, 0.4932, 0.9988], ["Ga", 0.1782, 0.8375, 0.0013], ["Ga", 0.0066, 0.0016, 0.0003], ["Ga", 0.1718, 0.3359, 0.9977], ["Ga", 0.3341, 0.6716, 0.9984], ["Ga", 0.3394, 0.1688, 0.0066], ["Ga", 0.5035, 0.5021, 0.0004], ["Ga", 0.6671, 0.8358, 0.9981], ["Ga", 0.5149, 0.0275, 0.9992], ["Ga", 0.6601, 0.3189, 0.9994], ["Ga", 0.8345, 0.6658, 0.0004], ["Ga", 0.8419, 0.1678, 0.002], ["N", 0.1632, 0.6631, 0.0125], ["N", 0.3415, 0.0042, 0.0154], ["N", 0.1711, 0.1694, 0.0136], ["N", 0.3369, 0.5043, 0.0127], ["N", 0.503, 0.846, 0.0109], ["N", 0.5037, 0.3369, 0.0146], ["N", 0.6685, 0.6707, 0.013], ["N", 0.8375, 0.9963, 0.0133], ["N", 0.6802, 0.1712, 0.0164], ["N", 0.8248, 0.4946, 0.0132], ["N", 0.0059, 0.8339, 0.0133], ["N", 0.0087, 0.3361, 0.0134], ["Ga", 0.166, 0.6651, 0.0543], ["Ga", 0.3345, 0.9991, 0.0564], ["Ga", 0.1658, 0.1675, 0.0555], ["Ga", 0.3333, 0.5004, 0.0542], ["Ga", 0.5006, 0.8353, 0.0536], ["Ga", 0.5025, 0.3356, 0.056], ["Ga", 0.6672, 0.6677, 0.0546], ["Ga", 0.8332, 0.9989, 0.0547], ["Ga", 0.6681, 0.167, 0.0562], ["Ga", 0.8322, 0.4989, 0.0545], ["Ga", 0.0006, 0.8333, 0.0547], ["Ga", 0.0015, 0.3343, 0.0546], ["N", 0.0, 0.5, 0.0684], ["N", 0.1667, 0.8333, 0.0684], ["N", 0.0, 0.0, 0.0684], ["N", 0.1667, 0.3333, 0.0684], ["N", 0.3333, 0.6667, 0.0684], ["N", 0.3333, 0.1667, 0.0684], ["N", 0.5, 0.5, 0.0684], ["N", 0.6667, 0.8333, 0.0684], ["N", 0.5, 0.0, 0.0684], ["N", 0.6667, 0.3333, 0.0684], ["N", 0.8333, 0.6667, 0.0684], ["N", 0.8333, 0.1667, 0.0684], ["Ga", 0.0, 0.5, 0.1098], ["Ga", 0.1667, 0.8333, 0.1098], ["Ga", 0.0, 0.0, 0.1098], ["Ga", 0.1667, 0.3333, 0.1098], ["Ga", 0.3333, 0.6667, 0.1098], ["Ga", 0.3333, 0.1667, 0.1098], ["Ga", 0.5, 0.5, 0.1098], ["Ga", 0.6667, 0.8333, 0.1098], ["Ga", 0.5, 0.0, 0.1098], ["Ga", 0.6667, 0.3333, 0.1098], ["Ga", 0.8333, 0.6667, 0.1098], ["Ga", 0.8333, 0.1667, 0.1098], ["N", 0.1667, 0.6667, 0.1233], ["N", 0.3333, 1.0, 0.1233], ["N", 0.1667, 0.1667, 0.1233], ["N", 0.3333, 0.5, 0.1233], ["N", 0.5, 0.8333, 0.1233], ["N", 0.5, 0.3333, 0.1233], ["N", 0.6667, 0.6667, 0.1233], ["N", 0.8333, 1.0, 0.1233], ["N", 0.6667, 0.1667, 0.1233], ["N", 0.8333, 0.5, 0.1233], ["N", 0.0, 0.8333, 0.1233], ["N", 1.0, 0.3333, 0.1233], ["Ga", 0.1667, 0.6667, 0.1647], ["Ga", 0.3333, 1.0, 0.1647], ["Ga", 0.1667, 0.1667, 0.1647], ["Ga", 0.3333, 0.5, 0.1647], ["Ga", 0.5, 0.8333, 0.1647], ["Ga", 0.5, 0.3333, 0.1647], ["Ga", 0.6667, 0.6667, 0.1647], ["Ga", 0.8333, 1.0, 0.1647], ["Ga", 0.6667, 0.1667, 0.1647], ["Ga", 0.8333, 0.5, 0.1647], ["Ga", 0.0, 0.8333, 0.1647], ["Ga", 1.0, 0.3333, 0.1647], ["N", 0.0, 0.5, 0.1782], ["N", 0.1667, 0.8333, 0.1782], ["N", 0.0, 0.0, 0.1782], ["N", 0.1667, 0.3333, 0.1782], ["N", 0.3333, 0.6667, 0.1782], ["N", 0.3333, 0.1667, 0.1782], ["N", 0.5, 0.5, 0.1782], ["N", 0.6667, 0.8333, 0.1782], ["N", 0.5, 0.0, 0.1782], ["N", 0.6667, 0.3333, 0.1782], ["N", 0.8333, 0.6667, 0.1782], ["N", 0.8333, 0.1667, 0.1782], ["Ga", 0.0, 0.5, 0.2196], ["Ga", 0.1667, 0.8333, 0.2196], ["Ga", 0.0, 0.0, 0.2196], ["Ga", 0.1667, 0.3333, 0.2196], ["Ga", 0.3333, 0.6667, 0.2196], ["Ga", 0.3333, 0.1667, 0.2196], ["Ga", 0.5, 0.5, 0.2196], ["Ga", 0.6667, 0.8333, 0.2196], ["Ga", 0.5, 0.0, 0.2196], ["Ga", 0.6667, 0.3333, 0.2196], ["Ga", 0.8333, 0.6667, 0.2196], ["Ga", 0.8333, 0.1667, 0.2196], ["N", 0.1667, 0.6667, 0.2331], ["N", 0.3333, 1.0, 0.2331], ["N", 0.1667, 0.1667, 0.2331], ["N", 0.3333, 0.5, 0.2331], ["N", 0.5, 0.8333, 0.2331], ["N", 0.5, 0.3333, 0.2331], ["N", 0.6667, 0.6667, 0.2331], ["N", 0.8333, 1.0, 0.2331], ["N", 0.6667, 0.1667, 0.2331], ["N", 0.8333, 0.5, 0.2331], ["N", 0.0, 0.8333, 0.2331], ["N", 1.0, 0.3333, 0.2331], ["H", 0.3333, 1.0, 0.2546], ["H", 0.1667, 0.1667, 0.2546], ["H", 0.3333, 0.5, 0.2546], ["H", 0.5, 0.8333, 0.2546], ["H", 0.6667, 0.6667, 0.2546], ["H", 0.6667, 0.1667, 0.2546], ["H", 0.8333, 0.5, 0.2546], ["H", 0.0, 0.8333, 0.2546], ["H", 1.0, 0.3333, 0.2546], ["O", 0.1607, 0.453, 0.6886], ["O", 0.4355, 0.5106, 0.7476], ["O", 0.6973, 0.6393, 0.8051], ["Y", 0.4531, 0.9011, 0.7154], ["O", 0.789, 0.8367, 0.9023], ["Mg", 0.5184, 0.3307, 0.9418], ["O", 0.6019, 0.0917, 0.7407], ["Y", 0.886, 0.8306, 0.8064], ["Y", 0.1831, 0.8079, 0.7643], ["Y", 0.218, 0.9366, 0.8281], ["Mg", 0.526, 0.3309, 0.8312], ["O", 0.0439, 0.1065, 0.9048], ["O", 0.4924, 0.6048, 0.6845], ["O", 0.3489, 0.1661, 0.8462], ["O", 0.8331, 0.1161, 0.8525], ["O", 0.7926, 0.1216, 0.9078], ["O", 0.0312, 0.0118, 0.9607], ["Y", 0.7868, 0.2764, 0.9352], ["N", 0.23, 0.3807, 0.8611], ["Mg", 0.1538, 0.8361, 0.7009], ["Y", 0.4556, 0.1277, 0.7705], ["Y", 0.0103, 0.909, 0.8833], ["Mg", 0.3431, 0.5037, 0.946], ["Mg", 0.6286, 0.7495, 0.711], ["O", 0.1877, 0.0004, 0.6811], ["O", 0.8354, 0.6504, 0.6311], ["N", 0.3586, 0.1921, 0.9169], ["Y", 0.38, 0.0168, 0.9344], ["Mg", 0.9926, 0.8164, 0.6526], ["Mg", 0.4501, 0.0863, 0.8684], ["O", 0.9858, 0.9808, 0.6331], ["Y", 0.9899, 0.3297, 0.6574], ["O", 0.669, 0.3289, 0.6327], ["O", 0.6358, 0.2709, 0.8588], ["O", 0.0325, 0.9637, 0.8391], ["Mg", 0.4331, 0.5633, 0.8756], ["O", 0.0176, 0.7536, 0.9144], ["O", 0.1942, 0.3267, 0.9593], ["O", 0.3003, 0.8083, 0.6806], ["O", 0.7034, 0.4608, 0.9234], ["O", 0.0056, 0.6635, 0.6776], ["Mg", 0.3319, 0.9825, 0.6532], ["O", 0.529, 0.9925, 0.8449], ["O", 0.3364, 0.6656, 0.9602], ["O", 0.2317, 0.9123, 0.8753], ["O", 0.663, 0.8253, 0.958], ["O", 0.1968, 0.6731, 0.8387], ["Mg", 0.838, 0.4912, 0.6532], ["Mg", 0.914, 0.572, 0.9347], ["O", 0.8651, 0.3804, 0.6878], ["Y", 0.9908, 0.2602, 0.8811], ["N", 0.5039, 0.2979, 0.738], ["O", 0.2137, 0.8815, 0.9634], ["O", 0.3242, 0.642, 0.6351], ["Mg", 0.3156, 0.4919, 0.6636], ["O", 0.4925, 0.9322, 0.9111], ["O", 0.6134, 0.2903, 0.7982], ["O", 0.1782, 0.3401, 0.6338], ["Mg", 0.8904, 0.8169, 0.7338], ["O", 0.1344, 0.2783, 0.7924], ["Y", 0.6632, 0.6425, 0.6559], ["Y", 0.6745, 0.6535, 0.9319], ["Mg", 0.1806, 0.1741, 0.9361], ["O", 0.0362, 0.7601, 0.8001], ["Mg", 0.0893, 0.097, 0.7693], ["N", 0.4825, 0.9709, 0.6317], ["O", 0.5236, 0.7323, 0.8518], ["O", 0.7937, 0.1236, 0.7879], ["Y", 0.8538, 0.0098, 0.9358], ["Mg", 0.482, 0.8161, 0.6527], ["O", 0.8539, 0.6861, 0.9614], ["N", 0.821, 0.7959, 0.6862], ["Y", 0.6603, 0.2696, 0.7121], ["Mg", 0.9662, 0.293, 0.7798], ["Y", 0.6516, 0.9417, 0.8748], ["Mg", 0.4125, 0.8013, 0.8253], ["Mg", 0.3438, 0.2828, 0.8785], ["O", 0.1884, 0.202, 0.7365], ["O", 0.6154, 0.9094, 0.6861], ["O", 0.5393, 0.4661, 0.8638], ["O", 0.9357, 0.6518, 0.8574], ["O", 0.3566, 0.9095, 0.7955], ["O", 0.8161, 0.1522, 0.634], ["Y", 0.1952, 0.4749, 0.8221], ["Mg", 0.4864, 0.7864, 0.9354], ["O", 0.6512, 0.8092, 0.6325], ["O", 0.4218, 0.3932, 0.804], ["O", 0.5067, 0.4854, 0.9613], ["O", 0.2351, 0.082, 0.7906], ["O", 0.9302, 0.4534, 0.9623], ["Y", 0.0681, 0.539, 0.7157], ["Mg", 0.0344, 0.8437, 0.9505], ["Y", 0.7298, 0.195, 0.8242], ["O", 0.3546, 0.3128, 0.6817], ["O", 0.57, 0.8218, 0.743], ["O", 0.3505, 0.1666, 0.632], ["Mg", 0.699, 0.0014, 0.7584], ["O", 0.9107, 0.9319, 0.7655], ["Mg", 0.5217, 0.5954, 0.8221], ["O", 0.0097, 0.3594, 0.7414], ["Mg", 0.0958, 0.2811, 0.7151], ["O", 0.1591, 0.8349, 0.6314], ["O", 0.0087, 0.723, 0.7313], ["O", 0.9973, 0.1596, 0.6823], ["Mg", 0.9982, 0.5978, 0.8227], ["O", 0.2621, 0.6921, 0.7413], ["O", 0.386, 0.6384, 0.8011], ["Mg", 0.3066, 0.3418, 0.7664], ["Mg", 0.6362, 0.1414, 0.6469], ["Y", 0.609, 0.4861, 0.7694], ["O", 0.9667, 0.4105, 0.8132], ["Y", 0.1724, 0.1553, 0.6562], ["Mg", 0.5042, 0.2935, 0.6591], ["Y", 0.8145, 0.9768, 0.6636], ["O", 0.8317, 0.1522, 0.9639], ["O", 0.4687, 0.6197, 0.9149], ["O", 0.2979, 0.9725, 0.7332], ["Mg", 0.4072, 0.6609, 0.76], ["Mg", 0.1655, 0.6779, 0.6503], ["Mg", 0.8349, 0.6218, 0.702], ["Y", 0.1126, 0.6687, 0.8825], ["N", 0.5529, 0.1815, 0.9662], ["Mg", 0.2397, 0.223, 0.8208], ["O", 0.5173, 0.1429, 0.6805], ["Mg", 0.4881, 0.4513, 0.7108], ["Mg", 0.3098, 0.1476, 0.7135], ["N", 0.942, 0.4429, 0.8989], ["Y", 0.7544, 0.4692, 0.8776], ["O", 0.6667, 0.4665, 0.681], ["O", 0.7173, 0.6322, 0.7338], ["O", 0.0028, 0.5024, 0.6318]]}, "structure_after_r2scan": {"lattice_angstrom": [[9.567, 5.524, 0.0], [-9.567, 5.524, 0.0], [0.0, 0.0, 47.315]], "sites_fractional": [["Ga", 0.0006, 0.5017, 0.5927], ["Ga", 0.1671, 0.8362, 0.593], ["Ga", 0.9955, 0.9957, 0.5938], ["Ga", 0.1666, 0.3331, 0.5941], ["Ga", 0.333, 0.667, 0.5957], ["Ga", 0.3347, 0.1629, 0.5934], ["Ga", 0.4987, 0.4986, 0.5843], ["Ga", 0.6618, 0.8331, 0.5935], ["Ga", 0.4939, 0.9933, 0.5942], ["Ga", 0.6675, 0.3317, 0.5936], ["Ga", 0.8364, 0.6643, 0.5926], ["Ga", 0.8267, 0.1627, 0.5937], ["N", 0.1685, 0.6675, 0.5799], ["N", 0.3311, 0.9997, 0.5783], ["N", 0.1656, 0.1654, 0.5808], ["N", 0.331, 0.4995, 0.5797], ["N", 0.4964, 0.8265, 0.5789], ["N", 0.5004, 0.3318, 0.5792], ["N", 0.668, 0.6667, 0.5796], ["N", 0.8303, 0.9982, 0.58], ["N", 0.6643, 0.1654, 0.5793], ["N", 0.8325, 0.4974, 0.579], ["N", 0.9979, 0.8325, 0.579], ["N", 0.9985, 0.3309, 0.5806], ["Ga", 0.1675, 0.6675, 0.5387], ["Ga", 0.3333, 0.9995, 0.5381], ["Ga", 0.1664, 0.1661, 0.5391], ["Ga", 0.3304, 0.5006, 0.5376], ["Ga", 0.499, 0.8326, 0.5385], ["Ga", 0.5002, 0.3304, 0.5374], ["Ga", 0.6694, 0.6695, 0.5375], ["Ga", 0.8332, 0.0003, 0.5386], ["Ga", 0.6661, 0.1658, 0.5386], ["Ga", 0.8333, 0.4993, 0.5382], ["Ga", 0.0007, 0.8339, 0.5382], ["Ga", 0.9991, 0.3326, 0.5389], ["N", 0.0, 0.5, 0.5246], ["N", 0.1667, 0.8333, 0.5246], ["N", 0.0, 0.0, 0.5246], ["N", 0.1667, 0.3333, 0.5246], ["N", 0.3333, 0.6667, 0.5246], ["N", 0.3333, 0.1667, 0.5246], ["N", 0.5, 0.5, 0.5246], ["N", 0.6667, 0.8333, 0.5246], ["N", 0.5, 0.0, 0.5246], ["N", 0.6667, 0.3333, 0.5246], ["N", 0.8333, 0.6667, 0.5246], ["N", 0.8333, 0.1667, 0.5246], ["Ga", 0.0, 0.5, 0.4832], ["Ga", 0.1667, 0.8333, 0.4832], ["Ga", 0.0, 0.0, 0.4832], ["Ga", 0.1667, 0.3333, 0.4832], ["Ga", 0.3333, 0.6667, 0.4832], ["Ga", 0.3333, 0.1667, 0.4832], ["Ga", 0.5, 0.5, 0.4832], ["Ga", 0.6667, 0.8333, 0.4832], ["Ga", 0.5, 0.0, 0.4832], ["Ga", 0.6667, 0.3333, 0.4832], ["Ga", 0.8333, 0.6667, 0.4832], ["Ga", 0.8333, 0.1667, 0.4832], ["N", 0.1667, 0.6667, 0.4697], ["N", 0.3333, 1.0, 0.4697], ["N", 0.1667, 0.1667, 0.4697], ["N", 0.3333, 0.5, 0.4697], ["N", 0.5, 0.8333, 0.4697], ["N", 0.5, 0.3333, 0.4697], ["N", 0.6667, 0.6667, 0.4697], ["N", 0.8333, 1.0, 0.4697], ["N", 0.6667, 0.1667, 0.4697], ["N", 0.8333, 0.5, 0.4697], ["N", 0.0, 0.8333, 0.4697], ["N", 1.0, 0.3333, 0.4697], ["Ga", 0.1667, 0.6667, 0.4283], ["Ga", 0.3333, 1.0, 0.4283], ["Ga", 0.1667, 0.1667, 0.4283], ["Ga", 0.3333, 0.5, 0.4283], ["Ga", 0.5, 0.8333, 0.4283], ["Ga", 0.5, 0.3333, 0.4283], ["Ga", 0.6667, 0.6667, 0.4283], ["Ga", 0.8333, 1.0, 0.4283], ["Ga", 0.6667, 0.1667, 0.4283], ["Ga", 0.8333, 0.5, 0.4283], ["Ga", 0.0, 0.8333, 0.4283], ["Ga", 1.0, 0.3333, 0.4283], ["N", 0.0, 0.5, 0.4148], ["N", 0.1667, 0.8333, 0.4148], ["N", 0.0, 0.0, 0.4148], ["N", 0.1667, 0.3333, 0.4148], ["N", 0.3333, 0.6667, 0.4148], ["N", 0.3333, 0.1667, 0.4148], ["N", 0.5, 0.5, 0.4148], ["N", 0.6667, 0.8333, 0.4148], ["N", 0.5, 0.0, 0.4148], ["N", 0.6667, 0.3333, 0.4148], ["N", 0.8333, 0.6667, 0.4148], ["N", 0.8333, 0.1667, 0.4148], ["Ga", 0.0, 0.5, 0.3734], ["Ga", 0.1667, 0.8333, 0.3734], ["Ga", 0.0, 0.0, 0.3734], ["Ga", 0.1667, 0.3333, 0.3734], ["Ga", 0.3333, 0.6667, 0.3734], ["Ga", 0.3333, 0.1667, 0.3734], ["Ga", 0.5, 0.5, 0.3734], ["Ga", 0.6667, 0.8333, 0.3734], ["Ga", 0.5, 0.0, 0.3734], ["Ga", 0.6667, 0.3333, 0.3734], ["Ga", 0.8333, 0.6667, 0.3734], ["Ga", 0.8333, 0.1667, 0.3734], ["N", 0.1667, 0.6667, 0.3599], ["N", 0.3333, 1.0, 0.3599], ["N", 0.1667, 0.1667, 0.3599], ["N", 0.3333, 0.5, 0.3599], ["N", 0.5, 0.8333, 0.3599], ["N", 0.5, 0.3333, 0.3599], ["N", 0.6667, 0.6667, 0.3599], ["N", 0.8333, 1.0, 0.3599], ["N", 0.6667, 0.1667, 0.3599], ["N", 0.8333, 0.5, 0.3599], ["N", 0.0, 0.8333, 0.3599], ["N", 1.0, 0.3333, 0.3599], ["H", 0.3333, 1.0, 0.3383], ["H", 0.1667, 0.1667, 0.3383], ["H", 0.3333, 0.5, 0.3383], ["H", 0.5, 0.8333, 0.3383], ["H", 0.6667, 0.6667, 0.3383], ["H", 0.6667, 0.1667, 0.3383], ["H", 0.8333, 0.5, 0.3383], ["H", 0.0, 0.8333, 0.3383], ["H", 1.0, 0.3333, 0.3383], ["Ga", 0.9901, 0.4934, 0.9983], ["Ga", 0.173, 0.8369, 0.0012], ["Ga", 0.0065, 0.005, 1.0], ["Ga", 0.1702, 0.3338, 0.9978], ["Ga", 0.3305, 0.6711, 0.9992], ["Ga", 0.3498, 0.168, 0.001], ["Ga", 0.5002, 0.5022, 0.0008], ["Ga", 0.6647, 0.8361, 0.9982], ["Ga", 0.5062, 0.0228, 0.0004], ["Ga", 0.654, 0.3205, 0.0009], ["Ga", 0.8307, 0.6656, 0.0005], ["Ga", 0.8369, 0.1688, 0.0011], ["N", 0.1596, 0.6629, 0.0127], ["N", 0.3348, 0.9997, 0.016], ["N", 0.1769, 0.1693, 0.0122], ["N", 0.3335, 0.5038, 0.013], ["N", 0.501, 0.8445, 0.0114], ["N", 0.5013, 0.3396, 0.0155], ["N", 0.6657, 0.6713, 0.0132], ["N", 0.8359, 0.9989, 0.0128], ["N", 0.6751, 0.1707, 0.016], ["N", 0.8237, 0.4951, 0.0132], ["N", 0.0017, 0.8345, 0.0131], ["N", 0.0055, 0.335, 0.0129], ["Ga", 0.1652, 0.6654, 0.0543], ["Ga", 0.3335, 1.0, 0.0562], ["Ga", 0.1685, 0.1676, 0.0542], ["Ga", 0.3328, 0.5, 0.0542], ["Ga", 0.5004, 0.8354, 0.0538], ["Ga", 0.5002, 0.3344, 0.0559], ["Ga", 0.6665, 0.6675, 0.0545], ["Ga", 0.8332, 0.9993, 0.0544], ["Ga", 0.6678, 0.1671, 0.0561], ["Ga", 0.8319, 0.499, 0.0545], ["Ga", 0.0003, 0.8337, 0.0546], ["Ga", 0.0013, 0.3341, 0.0542], ["N", 0.0, 0.5, 0.0684], ["N", 0.1667, 0.8333, 0.0684], ["N", 0.0, 0.0, 0.0684], ["N", 0.1667, 0.3333, 0.0684], ["N", 0.3333, 0.6667, 0.0684], ["N", 0.3333, 0.1667, 0.0684], ["N", 0.5, 0.5, 0.0684], ["N", 0.6667, 0.8333, 0.0684], ["N", 0.5, 0.0, 0.0684], ["N", 0.6667, 0.3333, 0.0684], ["N", 0.8333, 0.6667, 0.0684], ["N", 0.8333, 0.1667, 0.0684], ["Ga", 0.0, 0.5, 0.1098], ["Ga", 0.1667, 0.8333, 0.1098], ["Ga", 0.0, 0.0, 0.1098], ["Ga", 0.1667, 0.3333, 0.1098], ["Ga", 0.3333, 0.6667, 0.1098], ["Ga", 0.3333, 0.1667, 0.1098], ["Ga", 0.5, 0.5, 0.1098], ["Ga", 0.6667, 0.8333, 0.1098], ["Ga", 0.5, 0.0, 0.1098], ["Ga", 0.6667, 0.3333, 0.1098], ["Ga", 0.8333, 0.6667, 0.1098], ["Ga", 0.8333, 0.1667, 0.1098], ["N", 0.1667, 0.6667, 0.1233], ["N", 0.3333, 1.0, 0.1233], ["N", 0.1667, 0.1667, 0.1233], ["N", 0.3333, 0.5, 0.1233], ["N", 0.5, 0.8333, 0.1233], ["N", 0.5, 0.3333, 0.1233], ["N", 0.6667, 0.6667, 0.1233], ["N", 0.8333, 1.0, 0.1233], ["N", 0.6667, 0.1667, 0.1233], ["N", 0.8333, 0.5, 0.1233], ["N", 0.0, 0.8333, 0.1233], ["N", 1.0, 0.3333, 0.1233], ["Ga", 0.1667, 0.6667, 0.1647], ["Ga", 0.3333, 1.0, 0.1647], ["Ga", 0.1667, 0.1667, 0.1647], ["Ga", 0.3333, 0.5, 0.1647], ["Ga", 0.5, 0.8333, 0.1647], ["Ga", 0.5, 0.3333, 0.1647], ["Ga", 0.6667, 0.6667, 0.1647], ["Ga", 0.8333, 1.0, 0.1647], ["Ga", 0.6667, 0.1667, 0.1647], ["Ga", 0.8333, 0.5, 0.1647], ["Ga", 0.0, 0.8333, 0.1647], ["Ga", 1.0, 0.3333, 0.1647], ["N", 0.0, 0.5, 0.1782], ["N", 0.1667, 0.8333, 0.1782], ["N", 0.0, 0.0, 0.1782], ["N", 0.1667, 0.3333, 0.1782], ["N", 0.3333, 0.6667, 0.1782], ["N", 0.3333, 0.1667, 0.1782], ["N", 0.5, 0.5, 0.1782], ["N", 0.6667, 0.8333, 0.1782], ["N", 0.5, 0.0, 0.1782], ["N", 0.6667, 0.3333, 0.1782], ["N", 0.8333, 0.6667, 0.1782], ["N", 0.8333, 0.1667, 0.1782], ["Ga", 0.0, 0.5, 0.2196], ["Ga", 0.1667, 0.8333, 0.2196], ["Ga", 0.0, 0.0, 0.2196], ["Ga", 0.1667, 0.3333, 0.2196], ["Ga", 0.3333, 0.6667, 0.2196], ["Ga", 0.3333, 0.1667, 0.2196], ["Ga", 0.5, 0.5, 0.2196], ["Ga", 0.6667, 0.8333, 0.2196], ["Ga", 0.5, 0.0, 0.2196], ["Ga", 0.6667, 0.3333, 0.2196], ["Ga", 0.8333, 0.6667, 0.2196], ["Ga", 0.8333, 0.1667, 0.2196], ["N", 0.1667, 0.6667, 0.2331], ["N", 0.3333, 1.0, 0.2331], ["N", 0.1667, 0.1667, 0.2331], ["N", 0.3333, 0.5, 0.2331], ["N", 0.5, 0.8333, 0.2331], ["N", 0.5, 0.3333, 0.2331], ["N", 0.6667, 0.6667, 0.2331], ["N", 0.8333, 1.0, 0.2331], ["N", 0.6667, 0.1667, 0.2331], ["N", 0.8333, 0.5, 0.2331], ["N", 0.0, 0.8333, 0.2331], ["N", 1.0, 0.3333, 0.2331], ["H", 0.3333, 1.0, 0.2546], ["H", 0.1667, 0.1667, 0.2546], ["H", 0.3333, 0.5, 0.2546], ["H", 0.5, 0.8333, 0.2546], ["H", 0.6667, 0.6667, 0.2546], ["H", 0.6667, 0.1667, 0.2546], ["H", 0.8333, 0.5, 0.2546], ["H", 0.0, 0.8333, 0.2546], ["H", 1.0, 0.3333, 0.2546], ["O", 0.1564, 0.461, 0.6882], ["O", 0.4284, 0.5216, 0.7469], ["O", 0.6836, 0.6588, 0.8036], ["Y", 0.4559, 0.919, 0.7151], ["O", 0.7739, 0.8388, 0.9026], ["Mg", 0.5041, 0.3286, 0.942], ["O", 0.6037, 0.1046, 0.741], ["Y", 0.8715, 0.8466, 0.8038], ["Y", 0.1759, 0.8181, 0.7642], ["Y", 0.1992, 0.952, 0.827], ["Mg", 0.5146, 0.3421, 0.8311], ["O", 0.0312, 0.1105, 0.9042], ["O", 0.4904, 0.6139, 0.6841], ["O", 0.3355, 0.1767, 0.8453], ["O", 0.818, 0.1195, 0.8519], ["O", 0.7835, 0.127, 0.9069], ["O", 0.019, 0.0134, 0.9601], ["Y", 0.7873, 0.289, 0.9327], ["N", 0.2189, 0.3861, 0.8595], ["Mg", 0.1555, 0.8475, 0.7015], ["Y", 0.4545, 0.1383, 0.7701], ["Y", 0.9912, 0.9095, 0.8826], ["Mg", 0.3369, 0.5051, 0.9465], ["Mg", 0.6216, 0.7566, 0.7114], ["O", 0.1862, 0.0077, 0.6809], ["O", 0.8344, 0.656, 0.6313], ["N", 0.3469, 0.1935, 0.9161], ["Y", 0.361, 0.0136, 0.9335], ["Mg", 0.9921, 0.823, 0.653], ["Mg", 0.4338, 0.0945, 0.8673], ["O", 0.9859, 0.987, 0.6329], ["Y", 0.9883, 0.3359, 0.6565], ["O", 0.6667, 0.3345, 0.6327], ["O", 0.6216, 0.2765, 0.8586], ["O", 0.0063, 0.9618, 0.8388], ["Mg", 0.4243, 0.569, 0.8753], ["O", 0.0026, 0.7572, 0.914], ["O", 0.1873, 0.3281, 0.959], ["O", 0.3006, 0.8182, 0.6805], ["O", 0.6929, 0.4544, 0.9242], ["O", 0.0044, 0.668, 0.6784], ["Mg", 0.3312, 0.9893, 0.6534], ["O", 0.5154, 0.9999, 0.8452], ["O", 0.3321, 0.6669, 0.9611], ["O", 0.2145, 0.9199, 0.8743], ["O", 0.6563, 0.826, 0.9582], ["O", 0.1787, 0.6826, 0.8377], ["Mg", 0.8358, 0.4966, 0.6537], ["Mg", 0.9065, 0.5763, 0.9347], ["O", 0.859, 0.38, 0.686], ["Y", 0.9802, 0.2617, 0.8798], ["N", 0.4979, 0.3075, 0.7377], ["O", 0.1996, 0.8779, 0.963], ["O", 0.3229, 0.6478, 0.635], ["Mg", 0.3135, 0.4972, 0.6638], ["O", 0.4824, 0.9338, 0.9121], ["O", 0.6052, 0.304, 0.7983], ["O", 0.1769, 0.3455, 0.6333], ["Mg", 0.8856, 0.8349, 0.7324], ["O", 0.1247, 0.2978, 0.7912], ["Y", 0.6627, 0.65, 0.6563], ["Y", 0.6654, 0.6548, 0.9319], ["Mg", 0.1689, 0.1757, 0.9354], ["O", 0.0186, 0.7709, 0.7983], ["Mg", 0.0743, 0.1154, 0.7688], ["N", 0.4828, 0.9783, 0.632], ["O", 0.5052, 0.7372, 0.8513], ["O", 0.7832, 0.1342, 0.7882], ["Y", 0.841, 0.0133, 0.9353], ["Mg", 0.4798, 0.8219, 0.6532], ["O", 0.8436, 0.6847, 0.9616], ["N", 0.8201, 0.8043, 0.6857], ["Y", 0.6606, 0.2816, 0.7127], ["Mg", 0.9518, 0.3064, 0.7793], ["Y", 0.6359, 0.9479, 0.8746], ["Mg", 0.3945, 0.8129, 0.825], ["Mg", 0.3322, 0.2892, 0.8785], ["O", 0.1806, 0.2138, 0.7359], ["O", 0.6157, 0.9192, 0.686], ["O", 0.5293, 0.4686, 0.8661], ["O", 0.9177, 0.6553, 0.8573], ["O", 0.3426, 0.9247, 0.796], ["O", 0.8148, 0.1578, 0.6335], ["Y", 0.1794, 0.4876, 0.8219], ["Mg", 0.4782, 0.7876, 0.9359], ["O", 0.6504, 0.8144, 0.6323], ["O", 0.4149, 0.4084, 0.8036], ["O", 0.5001, 0.4864, 0.9616], ["O", 0.2152, 0.0964, 0.7905], ["O", 0.9287, 0.4591, 0.9619], ["Y", 0.0646, 0.5487, 0.7148], ["Mg", 0.0211, 0.8445, 0.9506], ["Y", 0.7176, 0.2034, 0.8242], ["O", 0.3537, 0.3232, 0.681], ["O", 0.5627, 0.8321, 0.7428], ["O", 0.3495, 0.1726, 0.6321], ["Mg", 0.7093, 0.0092, 0.7578], ["O", 0.8879, 0.9561, 0.7624], ["Mg", 0.5058, 0.6123, 0.8196], ["O", 0.9914, 0.3641, 0.7401], ["Mg", 0.0832, 0.2876, 0.7149], ["O", 0.1575, 0.84, 0.6313], ["O", 0.0056, 0.7431, 0.7311], ["O", 0.9952, 0.1668, 0.6817], ["Mg", 0.9802, 0.6097, 0.8218], ["O", 0.2514, 0.7007, 0.7406], ["O", 0.368, 0.6514, 0.8], ["Mg", 0.2991, 0.3535, 0.7659], ["Mg", 0.6361, 0.1487, 0.6476], ["Y", 0.6013, 0.4969, 0.7692], ["O", 0.9505, 0.4219, 0.8127], ["Y", 0.1711, 0.1624, 0.6563], ["Mg", 0.5035, 0.3, 0.6595], ["Y", 0.8127, 0.9838, 0.6633], ["O", 0.812, 0.1538, 0.9632], ["O", 0.4594, 0.621, 0.9151], ["O", 0.2964, 0.9843, 0.7335], ["Mg", 0.398, 0.6713, 0.7592], ["Mg", 0.1652, 0.685, 0.6507], ["Mg", 0.833, 0.6342, 0.7028], ["Y", 0.0976, 0.6757, 0.8812], ["N", 0.509, 0.174, 0.9704], ["Mg", 0.2329, 0.246, 0.8205], ["O", 0.5179, 0.1499, 0.6812], ["Mg", 0.4833, 0.4594, 0.7106], ["Mg", 0.3054, 0.1588, 0.7144], ["N", 0.9328, 0.4472, 0.8979], ["Y", 0.7381, 0.473, 0.8777], ["O", 0.6667, 0.475, 0.6815], ["O", 0.7138, 0.6453, 0.7341], ["O", 0.0025, 0.5106, 0.6316]]}, "definitions": "The barrier for holes is the channel's valence edge less the insulator's, and that for electrons is the insulator's conduction edge less the channel's. By our own rule, the glass's valence edge passes over one filled level for every 20 anions, which in oxides usually puts it 0.2 to 0.7 eV under the highest, and with nitrogen can put it further. Its conduction edge passes over up to as many empty levels that are spread over fewer than ten atoms.", "run_times": ["r²SCAN and HSE06 on the channel's crystal (4 atoms): 11 s on 16 vCPUs (Intel Xeon).", "melt, quench and vibrations of the glass with PET-MAD, 6 runs (118 atoms): 2,287 to 2,419 s each on 4 vCPUs (AMD EPYC).", "r²SCAN relaxation of the glass in the DFT code, 6 runs (118 atoms): 241 to 611 s each on 16 vCPUs (Intel Xeon).", "levels of the glass in the DFT code, once with HSE06 and twice with dielectric-dependent PBE0, 6 runs (118 atoms): 428 to 730 s each on 16 vCPUs (Intel Xeon).", "melt and quench of the insulator on the channel with PET-MAD, 10 runs (299 atoms): 1,150 to 1,683 s each on 16 vCPUs (AMD EPYC).", "r²SCAN relaxation of the stack in the DFT code, 10 runs (389 atoms): 443 to 1,243 s each on 16 vCPUs (Intel Xeon)."]}